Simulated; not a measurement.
{"material": "Y₂In on 4H-SiC(0001)", "family": "contacts to silicon carbide", "design": {"semiconductor": "4H-SiC", "face": "(0001)", "contact": "Y2In"}, "name": "Y₂In on 4H-SiC(0001)", "semiconductor": "4H-SiC", "semiconductor_face": "(0001)", "contact": "Y2In", "contact_structure": "relaxed from COD 1539401", "contact_space_group": "P6_3/mmc", "spin": "none, so any magnetic order is left out", "terminating_element": null, "segregated_element": null, "method": "Periodic cells of alternating semiconductor and contact, each with two interfaces and its own orientation of the contact, which takes the strain. The learned potential PET-MAD chose each cell's endings and arrangement. Our DFT code then relaxed all but the semiconductor's middle in r²SCAN (PAW, 480 eV). A barrier joins r²SCAN's Fermi level to the bulk's HSE06 band edges through the electrostatic potential in that middle, with spin–orbit coupling in the valence edge. It is the named face's, and the interface energy is the mean of that face's and the opposite one's. The interface energy is against the bulk semiconductor and the strained contact, whose strain energy is the learned potential's, at the chemical potentials given, and against the pure element for any added atoms. A relaxation has settled once its forces are under 0.12 eV/Å and the next step promises under 0.03 eV, or once they are under 0.35 eV/Å and two steps have gained under 0.03 eV.", "check_against_measurements": {"summary": "This method failed its comparison with measurements on such contacts. Against 8 published barriers of cleanly laid or reacted contacts on bare 6H-SiC, it was 0.39 eV off (root mean square), and 0.18 eV too high on average. Seven more, on oxygen-covered 3C-SiC, were 0.71 eV too low. Over all 15, the difference between two contacts was 0.51 eV off, which is worse than the 0.41 eV of predicting none, and had the right sign in only 12 of 23 pairs that differ by 0.2 eV or more. Most compounds, and interface energies, are unchecked. The calculated gaps are 0.11 to 0.14 eV under the measured ones in Hara's thesis (Kyoto University). So these values are this method's, and aren't known to be a real contact's.", "properties": {}}, "notes": ["with one cell, the barrier is that of the arrangement found, and another search could give a different one", "on this polar face the barrier is rough, as the potential's slope in the semiconductor's middle is followed in a straight line to the face", "every interface is clean and at 0 K; the search lets the outer 3 to 4 Å of each crystal mix, which for a reactive metal can take up most or all of the contact, as that may be only 11 Å thick", "the search is short and can miss the lowest arrangement, and the barriers have no image lowering or band bending", "the k-mesh is shifted to leave out the zone's centre, so states at a band's very edge aren't sampled; a negative barrier means that the Fermi level lies in the band, and its size is rough", "VASP supplied the band edges' small steps from the k-mesh to the true extrema, and the spin–orbit shift", "the search could add or remove outer atoms, so the element that meets the contact needn't be the one that usually ends this face"], "electron_barrier_eV": 0.4, "hole_barrier_eV": 2.74, "hse06_band_gap_eV": 3.14, "interface_energy_J_per_m2": 1.58, "values_are": "means over the cells", "cells_without_a_result": 0, "barrier_standard_error_eV": 0.27, "barrier_standard_error_is": "from the 0.27 eV by which such a contact's cells usually scatter", "chemical_potentials_against_the_elements_eV": {"Si": -0.36, "C": -0.36, "Y": -0.38, "In": -0.76}, "cells": [{"contact_face": "(0001)", "contact_strains_percent": [-1.2, -1.2], "area_angstrom2": 24.6, "formula": "C23In4Si24Y10", "electron_barrier_eV": 0.4, "hole_barrier_eV": 2.74, "interface_energy_J_per_m2": 1.58, "rough_electron_barrier_at_the_opposite_face_eV": 2.46, "depth_of_the_deepest_atom_whose_bonding_differs_from_the_bulks_angstrom": 5.1, "k_mesh": [6, 6, 1], "largest_force_eV_per_angstrom": 0.113, "relaxation_settled": true, "thickest_mixed_layer_angstrom": 1.1, "contact_atoms": 14, "contact_atoms_over_3.6_angstrom_from_the_semiconductors": 7, "structure_from_the_learned_potential": {"lattice_angstrom": [[0.0, 5.327, 0.0], [-4.614, -2.664, 0.0], [-1.714, -3.232, 35.812]], "species": ["In", "Y", "Si", "Y", "Si", "Si", "C", "C", "C", "Si", "Si", "Si", "C", "C", "C", "Si", "Si", "Si", "C", "C", "C", "Si", "Si", "Si", "C", "C", "C", "Si", "Si", "Si", "C", "C", "C", "Si", "Si", "Si", "C", "C", "C", "Si", "Si", "Si", "C", "Si", "C", "Si", "Si", "C", "C", "C", "Y", "Y", "Y", "In", "Y", "In", "Y", "Y", "In", "Y", "Y"], "cartesian_positions_angstrom": [[-0.638, 0.226, -13.144], [-3.794, 0.33, -12.388], [-1.594, 1.848, -11.259], [-1.563, -0.878, -10.189], [-4.38, -1.107, -9.776], [-3.384, 1.983, -9.758], [-4.611, -0.889, -7.883], [-3.079, 1.774, -7.882], [-1.536, 4.435, -7.82], [-1.539, 0.864, -7.269], [-0.021, 3.557, -7.255], [-3.049, 3.563, -7.235], [-1.539, 0.898, -5.356], [-3.084, -1.781, -5.341], [-4.606, 0.881, -5.35], [-4.616, -0.889, -4.726], [-1.537, 4.44, -4.74], [-3.076, 1.773, -4.726], [-4.614, -0.888, -2.836], [-1.538, 4.44, -2.836], [-3.076, 1.776, -2.836], [-3.076, 0.0, -2.205], [0.0, 0.0, -2.205], [-1.538, 2.664, -2.205], [-3.076, 0.0, -0.312], [0.0, 0.0, -0.312], [-1.538, 2.664, -0.312], [-4.614, -0.888, 0.312], [-1.538, 4.44, 0.312], [-3.076, 1.776, 0.312], [-4.614, -0.888, 2.199], [-1.538, 4.44, 2.199], [-3.076, 1.776, 2.199], [-1.538, 0.888, 2.83], [-3.076, -1.776, 2.83], [-4.614, 0.888, 2.83], [-1.571, 0.875, 4.697], [-3.038, -1.772, 4.698], [-4.619, 0.885, 4.844], [-4.617, -0.977, 5.293], [-1.565, 4.48, 5.429], [-3.044, 1.811, 5.369], [-3.048, 2.095, 7.256], [0.046, 0.613, 7.33], [-1.548, -0.557, 7.443], [-1.638, 2.981, 8.208], [-3.101, 0.479, 8.198], [0.002, 2.048, 8.526], [-2.28, 2.979, 10.006], [-2.9, 1.648, 10.093], [-0.862, -0.184, 10.009], [-3.952, -0.177, 10.903], [-2.435, 2.441, 12.428], [-0.873, -0.201, 13.122], [-3.959, -0.211, 14.541], [-2.407, 2.463, 16.265], [-0.871, -0.203, 16.371], [-3.951, -0.199, 18.021], [-0.873, -0.204, 19.736], [-2.412, 2.456, 19.628], [-3.912, -0.265, 21.619]]}, "structure_relaxed_in_r2scan": {"lattice_angstrom": [[0.0, 5.327, 0.0], [-4.614, -2.664, 0.0], [-1.683, -3.239, 35.887]], "species": ["In", "Y", "Si", "Y", "Si", "Si", "C", "C", "C", "Si", "Si", "Si", "C", "C", "C", "Si", "Si", "Si", "C", "C", "C", "Si", "Si", "Si", "C", "C", "C", "Si", "Si", "Si", "C", "C", "C", "Si", "Si", "Si", "C", "C", "C", "Si", "Si", "Si", "C", "Si", "C", "Si", "Si", "C", "C", "C", "Y", "Y", "Y", "In", "Y", "In", "Y", "Y", "In", "Y", "Y"], "cartesian_positions_angstrom": [[-0.641, 0.211, -13.182], [-3.805, 0.334, -12.378], [-1.596, 1.85, -11.26], [-1.576, -0.867, -10.172], [-4.407, -1.125, -9.765], [-3.382, 1.986, -9.758], [-4.605, -0.886, -7.878], [-3.074, 1.771, -7.882], [-1.53, 4.434, -7.817], [-1.533, 0.866, -7.27], [-0.013, 3.558, -7.253], [-3.046, 3.562, -7.236], [-1.538, 0.898, -5.352], [-3.082, -1.781, -5.337], [-4.605, 0.882, -5.345], [-4.615, -0.888, -4.73], [-1.535, 4.442, -4.742], [-3.074, 1.773, -4.73], [-4.614, -0.888, -2.836], [-1.538, 4.44, -2.836], [-3.076, 1.776, -2.836], [-3.076, 0.0, -2.205], [0.0, 0.0, -2.205], [-1.538, 2.664, -2.205], [-3.076, 0.0, -0.312], [0.0, 0.0, -0.312], [-1.538, 2.664, -0.312], [-4.614, -0.888, 0.312], [-1.538, 4.44, 0.312], [-3.076, 1.776, 0.312], [-4.614, -0.888, 2.199], [-1.538, 4.44, 2.199], [-3.076, 1.776, 2.199], [-1.538, 0.888, 2.83], [-3.076, -1.776, 2.83], [-4.614, 0.888, 2.83], [-1.569, 0.871, 4.694], [-3.034, -1.777, 4.694], [-4.618, 0.883, 4.844], [-4.614, -0.976, 5.283], [-1.565, 4.474, 5.43], [-3.041, 1.804, 5.374], [-3.047, 2.094, 7.252], [0.042, 0.603, 7.332], [-1.549, -0.555, 7.442], [-1.646, 2.989, 8.22], [-3.112, 0.496, 8.235], [-0.012, 2.046, 8.515], [-2.266, 2.975, 10.034], [-2.934, 1.648, 10.083], [-0.853, -0.155, 10.039], [-3.976, -0.189, 10.901], [-2.437, 2.422, 12.403], [-0.869, -0.208, 13.147], [-3.956, -0.213, 14.572], [-2.417, 2.456, 16.244], [-0.878, -0.205, 16.418], [-3.947, -0.2, 18.022], [-0.88, -0.196, 19.784], [-2.424, 2.464, 19.629], [-3.903, -0.267, 21.642]]}}], "notes_on_the_results": {"notes": ["the chemical potentials given are in the middle of the range that the two crystals allow; the search could add or remove atoms at those, as if from a reservoir, and the interface energy includes what that gained; had the two crystals been their only source, with pure elements left over, the same cells would give about 1.9 J/m², or less if those elements reacted in turn"]}, "run_times": ["structure search with the learned potential PET-MAD (61 atoms): 338 s on 16 vCPUs (AMD EPYC).", "r²SCAN relaxation in our DFT code (61 atoms): 38 s on 16 vCPUs (AMD EPYC).", "r²SCAN single point in our DFT code (61 atoms): 70 s on 16 vCPUs (AMD EPYC)."]}